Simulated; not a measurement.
{"formula": "KAgSc2Br8", "space_group": "P2/m", "property": "relaxed structure and formation energy", "method": {"name": "r²SCAN+rVV10", "program": "dft"}, "notes": ["The hull is built from a list of measured and predicted phases of these elements, in the same method. Most of those were relaxed by a learned potential and then loosely by DFT, which in a few left the potential's cell as it was.", "In our tests the cohesive energies of 22 transition metals missed by 0.4 eV per atom on average, and a compound carries its elements' errors in proportion.", "A label such as Br1 counts that element's sites, in the structure's order.", "The formation energy is relative to bcc K, fcc Ag, hcp Sc (ferromagnetic in r²SCAN+rVV10, unlike the real metal; the moments lower that metal by about 40 meV per Sc atom) and solid Br₂.", "Our list of phases has no other structure of this formula, so none was compared.", "r²SCAN+rVV10 puts Cu's and Ag's filled d levels too high, so such a compound's gap is typically 1 to 2 eV too narrow, and can close."], "values": {"formation_energy_eV_per_atom": -1.641, "energy_above_hull_meV_per_atom": 73, "cohesive_energy_eV_per_atom": 3.67, "band_gap_eV": 2.16, "gap_is_direct": false, "least_direct_gap_eV": 2.29, "density_g_per_cm3": 4.05, "volume_Å3_per_atom": 29.97, "magnetic_order": "none", "dimensions_of_bonding": 3, "is_polar": false, "nearest_neighbours_Å": {"Sc–Br": 2.59, "Ag–Br": 2.82, "K–Br": 3.04}, "neighbours": {"K": "6 Br (4 at 3.04 and 2 at 3.21 Å) [KBr₆ octahedron]", "Ag": "6 Br (4 at 2.82 and 2 at 3.09 Å) [AgBr₆ octahedron, angles 82 to 98°]", "Sc": "6 Br (2 at 2.59, 2 at 2.70 and 2 at 2.71 Å) [ScBr₆ octahedron, angles 81 to 96°]", "Br1": "2 Sc at 2.71 Å (99° apart) and 1 K at 3.21 Å", "Br2": "2 Sc at 2.70 Å (92° apart) and 1 Ag at 3.09 Å", "Br3": "1 Sc at 2.59 Å, 1 Ag at 2.82 Å and 1 K at 3.04 Å"}, "shortest_distances_of_other_pairs_Å": {"Sc–Sc": 3.89}, "lowest_mixture_of_other_formulas": [{"formula": "ScBr3", "space_group": "R-3", "share_of_atoms": 0.556, "formation_energy_eV_per_atom": -1.954, "structure_is_by_analogy": true}, {"formula": "K3ScBr6", "space_group": "P2_1/c", "share_of_atoms": 0.278, "formation_energy_eV_per_atom": -2.0, "structure_is_by_analogy": true}, {"formula": "AgBr", "space_group": "Fm-3m", "share_of_atoms": 0.167, "formation_energy_eV_per_atom": -0.436, "structure_is_from": "the Materials Project"}], "energy_above_that_mixture_meV_per_atom": 73}, "structure": {"cell": {"a": 6.514, "b": 8.021, "c": 6.894, "beta": 93.26}, "sites": [["K", "1a", 0, 0, 0], ["Ag", "1b", 0, 0.5, 0], ["Sc", "2l", 0.5, 0.2572, 0.5], ["Br", "2m", 0.2737, 0, 0.6276], ["Br", "2n", 0.2614, 0.5, 0.6389], ["Br", "4o", 0.2802, 0.2705, 0.1753]], "relaxed_in": "r²SCAN+rVV10", "before_relaxation": {"source": "a calculated one from the Alexandria database", "space_group": "P2/m", "cell": {"a": 6.915, "b": 8.137, "c": 7.076, "beta": 97.68}, "sites": [["K", "1a", 0, 0, 0], ["Ag", "1b", 0, 0.5, 0], ["Sc", "2l", 0.5, 0.2577, 0.5], ["Br", "2m", 0.2896, 0, 0.6185], ["Br", "2n", 0.2777, 0.5, 0.6219], ["Br", "4o", 0.2826, 0.2724, 0.1674]]}}, "notes_on_the_results": {"notes": ["DFT reaches this structure both by itself and after a learned potential has taken the relaxation's first steps. No distortion of lower symmetry was looked for, except any that an order of spins or orbitals brings, so the crystal may be unstable against one.", "Through its 6 Br, Ag shares corners with 8 Sc. Through its 6 Br, Sc shares edges with 2 Sc, and corners with 4 Ag. That count leaves out K.", "No moments survive from a start with parallel spins.", "The band gap is indirect, from the zone-boundary point k = (0, 0.5, 0) to Γ. The least direct gap lies at Γ. Here k is in the reciprocal axes of the conventional cell."], "on_the_method": {"known_error": "On compounds with a large volume per atom in our tests, it missed measured formation enthalpies by 0.06 eV per atom and volumes by 1.7% on average. Its competing phases and elements may have used any of our builds. Put on one zero, their energies agreed within 0.13 meV per atom in nine of ten, but about one magnetic run in fifty ended in another state."}}, "run_times": {"relaxation_and_ground_state": ["The learned potential PET-MAD, first guess at the structure, which DFT may not use (12 atoms): 20 s on 4 vCPUs (AMD EPYC).", "r²SCAN+rVV10 single point, 2 runs (12 atoms, 36 k-points, spin-polarised): 24 to 25 s each on 4 vCPUs (Intel Xeon).", "r²SCAN+rVV10 single point (12 atoms, 108 k-points): 9 s on 16 vCPUs (Intel Xeon).", "r²SCAN+rVV10 relaxation, 2 runs (12 atoms): 8 s (3×3×3 k-mesh, 2 steps) and 13 s (36 k-points, 6 steps) on 16 vCPUs (Intel Xeon).", "r²SCAN+rVV10 relaxation (12 atoms, 16 k-points, 5 steps): 17 s on 4 vCPUs (Intel Xeon).", "r²SCAN+rVV10 single point with band energies, 2 runs (12 atoms, 36 k-points): 8 s (bands at 43 k-points) and 10 s (bands at 75 k-points) on 16 vCPUs (Intel Xeon).", "Together these used 19 vCPU-minutes."]}}